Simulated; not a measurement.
{"property": "adsorption energy", "adsorbate": "AcOH", "adsorbate_name": "acetic acid", "adsorbate_formula": "C2H4O2", "surface": "bare Re(0001)", "series": ["Adsorption of AcOH on the close-packed faces of bare metals, changing the metal"], "definition": "The energy of the slab with one adsorbate, less those of the relaxed clean slab and the free adsorbate, so that a negative one means binding. It has no zero-point, thermal or spin–orbit term.", "method": "Plane-wave PAW DFT, with a dipole correction and Gaussian smearing of 0.2 eV, extrapolated to none. r²SCAN+rVV10 relaxed the slabs at a cutoff of 570 eV with a shifted 2×2 mesh, and their energies are single points with a Γ-centred 3×3 mesh. rev-vdW-DF2 and vdW-DF2 each relaxed the lowest structure and its references again, with no search of its own (so a looser form may be lower in it) and with the slab scaled to its own lattice, at 510 eV (570 for vdW-DF2). The free adsorbate is in a box, at Γ with 0.01 eV of smearing. The DFT code's cutoffs are the middle of a smooth edge, and its single points have its search for lower electronic states. The slab's runs have no spin.", "slab": "The slab was cut from the bulk crystal, with 4 atomic layers. The lowest 2 are held at the bulk's places. Its cell has 64 Re, and one adsorbate on one side, which is 0.95 per nm².", "search": "The learned potential PET-MAD with D3 and another learned potential proposed poses from 240 starts and 48 further moves. DFT took a few steps in 10 trials, and went on to relax 4. The search was for the whole molecule, and didn't look for its reactions, whose products may lie much lower. Starts were put in contact, so a barrier may lie between the gas and a structure here.", "known_errors": "Against 16 measured energies of NH₃ and small organic molecules on Cu, Ag, Au and Pt, r²SCAN+rVV10 failed our check. It missed them by 0.22 eV on average (31% of their mean), always binding too strongly, and changes between like cases by 0.22 eV (42%). The other methods' errors in the energies were 11% in rev-vdW-DF2, 34% in vdW-DF2 and 55% in RPBE (4 cases). Against the RPA on its own structures, on Cu, Ru, Mo and TiN, r²SCAN+rVV10 bound molecules more strongly by 0.42 eV on average (44%, in 38 cases), and atoms and radicals by 0.45 eV (12%, in 17). rev-vdW-DF2 did so by 21% and 13%. In 70 random cases, two searches that were at least as thorough as this one differed by over 0.05 eV in five (by up to 1.2 eV, or about 50%), and in a sixth only one of them found a minimum with the molecule whole. So a lower structure is missed in a few per cent or more. In 25 cases, 1.3 to 2 times the area moved the energy by 0.02 eV on average (1%), and 0.19 at most. On ten metallic faces two more held layers moved CO's and O's energies by 0.06 eV on average (2%), and by 0.13 at most.", "adsorption_energy_eV": {"r²SCAN+rVV10": -1.11, "rev-vdW-DF2": -0.94, "vdW-DF2": -0.64}, "agreement": "The 3 functionals agree on the sign. They span 0.47 eV, or 42% of r²SCAN+rVV10's value.", "lower_product_from_another_start": {"about": "So in r²SCAN+rVV10 the whole adsorbate is at best metastable. The barrier to this wasn't calculated and may be high, and other products may lie lower.", "binding": "It is split into C2H4O (bonded to the surface's Re) and O (bonded to the surface's Re). Within the adsorbate 1 C–O bond opened.", "energy_from_the_same_zero_eV": {"r²SCAN+rVV10": -2.06, "rev-vdW-DF2": -1.72, "vdW-DF2": -0.97}}, "log10_of_the_desorption_rate_per_s": {"about": "Only an estimate, which takes the binding energy for the barrier. Its prefactor of 1e16 per second is assumed, and could be off by two or three powers of ten. Each 0.1 eV of error in the energy is about another, and r²SCAN+rVV10 mostly binds too strongly, so the true rate is probably higher, and may lie outside the range. A reaction may come first.", "150 °C": {"r²SCAN+rVV10": 3, "range_over_the_functionals": [3, 8]}, "300 °C": {"r²SCAN+rVV10": 6, "range_over_the_functionals": [6, 10]}}, "in_r²SCAN+rVV10": {"geometry": {"about": "A bond here is a distance within 0.4 Å of the sum of two covalent radii, or 0.3 Å with H.", "binding": "1 of its O is bonded to 1 Re of the surface.", "bonds_to_the_surface": {"adsorbate O (which had bonds to 1 C) to surface Re": {"ang": [2.19], "bond_index_ICOBI": [0.28]}}, "height_of_its_lowest_O_over_the_outermost_Re_ang": 2.26, "its_most_changed_bonds_free_and_adsorbed_ang": {"C–O": [[1.356, 1.308], [1.203, 1.238]], "O–H": [[0.968, 1.011]], "C–C": [[1.496, 1.488]]}, "largest_move_in_the_slab_but_for_H_ang": {"Re": 0.1}, "shortest_distance_to_its_periodic_images_ang": 8.76}, "parts_of_the_energy_eV": {"straining_the_slab": 0.09, "straining_the_adsorbate": 0.14, "joining_the_two_in_those_shapes": -1.34}, "rVV10's_term_within_the_whole_eV": -0.31, "bader_charges_e": {"net_on_the_adsorbate's_atoms": -0.08, "at_its_closest_bonds_before_and_after": {"adsorbate O (which had bonds to 1 C)": [-1.23, -1.25], "surface Re": [-0.08, 0.16]}}, "dipole_of_the_free_adsorbate_debye": 1.77, "work_function_clean_and_covered_eV": [5.11, 4.14], "d_band_centre_of_the_clean_site_from_the_fermi_level_eV": {"Re": -0.39}, "other_relaxed_structures": [{"binding": "1 of its C is bonded to 1 Re of the surface; 1 of its O is bonded to 3 Re of the surface; 1 of its O is bonded to 1 Re of the surface.", "closest_bonds": ["adsorbate C (which had bonds to 1 C and 2 O) to surface Re, 2.12 Å", "adsorbate O (which had bonds to 1 C) to surface Re, 2.11 Å"], "energy_from_the_same_zero_eV": -0.96}], "structure": {"about": "In Å, from the slab's nearest atom, with z along the outward normal.", "cell_ang": [[11.006, 0.0, 0.0], [-5.503, 9.532, 0.0], [0.0, 0.0, 28.0]], "adsorbate": ["C 0.01 -0.08 4.53", "C 0.42 0.20 3.12", "O -0.27 -0.18 2.16", "O 1.54 0.86 3.00", "H 0.77 -0.68 5.01", "H -0.95 -0.60 4.54", "H -0.06 0.86 5.08", "H 1.73 0.98 2.01"], "nearest_atoms_of_the_slab": ["Re 0.00 0.00 0.00", "Re 2.78 -0.01 -0.11", "Re 1.39 2.40 -0.11", "Re -1.37 -2.40 -0.12", "Re -2.77 0.00 -0.12", "Re 4.13 2.38 -0.10", "Re 1.39 -2.40 -0.11", "Re -1.38 2.40 -0.12", "Re 1.37 0.79 -2.17", "Re 5.50 0.00 -0.10"]}}, "as_the_other_functionals_relaxed_it": {"rev-vdW-DF2": {"lattice_longer_by_percent": 0.5, "bond_from_its_O_to_Re_ang": 2.19}, "vdW-DF2": {"lattice_longer_by_percent": 3.0, "bond_from_its_O_to_Re_ang": 2.32}}, "orbital_levels_from_the_vacuum_eV": {"about": "An empty level within 1.2 eV of the vacuum is left out.", "r²SCAN+rVV10": {"free_adsorbate": {"highest_filled": -6.82}}}, "runs_below": "They are those on the slab with its adsorbate, and any that ran out of memory. The references' had like inputs, and are left out with their warnings. The first steps were stopped after six on purpose, which the DFT code can call a failure.", "run_times": ["relaxations with a learned potential, and not DFT (72 atoms): 8 s on one shared H100.", "search for poses with the learned potential PET-MAD-S 1.6.0 and D3 (72 atoms): 1,084 s on 16 vCPUs (Intel Xeon).", "r²SCAN+rVV10 first steps from several poses in the DFT code, 3 runs (72 atoms): 379 to 1,037 s each on 8 vCPUs (AMD EPYC, Intel Xeon).", "r²SCAN+rVV10 relaxation, 3 runs (72 atoms): 242 to 1,027 s each on 8 vCPUs (AMD EPYC, Intel Xeon).", "run in the DFT code that needed more memory: 725 s on 8 vCPUs (Intel Xeon).", "r²SCAN+rVV10 single point (72 atoms): 398 s on 16 vCPUs (AMD EPYC).", "r²SCAN+rVV10 single point, 3 runs (72 atoms): 389 to 510 s each on 8 vCPUs (AMD EPYC, Intel Xeon).", "rev-vdW-DF2 relaxation, 2 runs (72 atoms): 181 to 836 s each on 8 vCPUs (Intel Xeon).", "rev-vdW-DF2 single point, 2 runs (72 atoms): 143 to 155 s each on 8 vCPUs (Intel Xeon).", "vdW-DF2 relaxation, 2 runs (72 atoms): 604 to 907 s each on 8 vCPUs (AMD EPYC, Intel Xeon).", "vdW-DF2 single point, 2 runs (72 atoms): 85 to 107 s each on 8 vCPUs (AMD EPYC)."]}